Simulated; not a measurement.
{"formula": "CeAuCd", "space_group": "P-62m", "property": "optical response and colour of a metal", "method": {"name": "r²SCAN", "program": "dft", "known_error": "In our tests on 21 metals, its reflectance near 633 nm missed the measured one by 4 percentage points in the median, but by 19 to 28 in copper, TiN and AuAl₂, and in an earlier test by 38 in VN."}, "notes": ["The spectrum is that of independent particles, without local fields or spin–orbit coupling. The free electrons' damping isn't calculated, but taken as 0.1 eV. The transitions between bands are smeared by 0.1 eV, and their lifetimes, which would smooth peaks and dips, are left out.", "A reflectance is a flat surface's at normal incidence, and the colour is that of its mirror reflection in daylight. They and ε are means over polarisations. The film is free-standing and has that mean ε, and the sunlight is AM1.5G. The sphere is far smaller than the wavelength, and a value for a range is a mean over photon energy. The dip is the lowest clear local minimum from 390 to 750 nm, and its place is only rough.", "r²SCAN puts the filled d bands of Au too high, so any transitions from them begin too low, in a true metal by some tenths of an eV. These are the figures of the magnetic order that is given, and can change much with that order. The plasma energy and colour can be far off if the moments are false. Correlation, which makes the electrons of a narrow f band heavier, is left out, so the real plasma energies are probably lower. r²SCAN misplaces the f levels of Ce, so the transitions from or to them are unreliable.", "The lowest plasmon is taken as the first energy at which ε₁ rises through zero with an ε₂ under 2, or under 5 if that zero is sharp. The strongest peak of energy loss can lie far higher. Over 8 eV ε₁ often grazes zero, so the plasmon can be many eV wide, and another zero could have counted. Its energy hasn't been tested against measurement.", "The remaining notes are on the crystal's structure and ground state.", "r²SCAN leaves the 4f electron of trivalent Ce at the Fermi level, which can make an insulator a metal. A partly filled 4f shell has several states in r²SCAN, and a calculation can end in one that is up to 0.1 eV per atom above the lowest.", "r²SCAN can give a metal moments that are too large, or that the real one lacks, and can choose the wrong order."], "caution": "The crystal's structure or ground state is in some doubt; see the notes after the results.", "values": {"unscreened_plasma_energy_of_free_electrons_eV": 3.46, "least_unscreened_plasma_energy_over_polarisations_eV": 3.1, "polarisation_of_plasmon_and_onset": "along c", "lowest_plasmon_eV": 8.87, "interband_onset_eV": null, "reflectance_percent": {"450 nm": 54, "550 nm": 53, "633 nm": 58, "650 nm": 59}, "permittivity_at_633_nm": {"ε1": -5.5, "ε2": 16}, "dip_in_reflectance": {"wavelength_nm": 520, "reflectance_percent": 50}, "interband_ε2": {"0.5 eV": 70, "0.75 eV": 38, "1 eV": 28, "1.25 eV": 22, "1.5 eV": 26, "2 eV": 15, "3 eV": 8.4, "5 eV": 7.1}, "plasmonic_quality_−ε1/ε2_at_633_nm": 0.34, "colour_CIELAB": {"L*": 78, "a*": 4, "b*": 1, "C*": 4}, "sunlight_absorbed_by_an_opaque_piece_percent": 41, "daylight_through_a_10_nm_film_percent": 31, "width_of_hyperbolic_range_eV": 0.0, "absorption_of_a_small_sphere_in_water_um2_per_um3": {"400 to 700 nm": 22, "700 to 1350 nm": 5.7}, "mean_interband_ε2_from_800_to_2500_nm": 33}, "structure": {"cell": {"a": 7.917, "c": 4.074}, "sites": [["Ce", "3f", 0.4085, 0, 0], ["Au", "1a", 0, 0, 0], ["Au", "2d", "1/3", "2/3", 0.5], ["Cd", "3g", 0.7467, 0, 0.5]], "relaxed_in": "r²SCAN", "starting_structure": "a measured one from the Crystallography Open Database"}, "ground_state": {"method": "r²SCAN", "program": "dft", "energy_above_hull_meV_per_atom": 0, "magnetic_order": "ferromagnetic", "kind_of_order_is_decided_in_this_method": false}, "notes_on_the_results": {"notes": ["The DFT code found the electrons' ground state again for the spectrum, with its own PAW datasets, at the structure that an earlier build had relaxed. The spectrum's ε₁ includes, at each photon energy, the part from the empty bands above those that are summed, and from the atoms' cores where their datasets allow that.", "The free electrons' plasma energy is 3.46 eV (3.1 across c and 4.1 along c). The plasmon is given for light polarised along c, where the crystal conducts best. That polarisation's ε₁ first rises through zero at 3.19 eV, but with an ε₂ of 6.7 that is too damped to count as a plasmon. The lowest zero that is sharp, or has little loss, is the plasmon at 8.87 eV.", "For light polarised along c, the ε₂ of the transitions between bands is already over 1 at 0.3 eV, the lowest energy that is looked at, so no onset is given. A clear window, in which it stays under 1 just above the plasmon, is looked for only where the plasmon lies under 5 eV.", "At 633 nm, depending on the polarisation, it reflects 59% across c and 56% along c, a contrast of 3 points.", "The absorption of a small sphere of it in water has no strong, clear peak between 0.5 and 5 eV, but rises to 67 μm² per μm³ by 5 eV. The sphere's plasmon needs ε₁ near −3.5 and a small ε₂.", "From 3.19 eV to 4.80 eV, ε₁ is negative for one polarisation and positive for another, and that is the widest of several such stretches. But to count as hyperbolic it has to be larger in size than ε₂ in both, and no such range is 0.05 eV wide. Within that stretch it comes nearest at 3.51 eV, where ε is −1.6 + 7.0i across c and 1.6 + 7.5i along c.", "ε₁ only grazes zero at the plasmon of 8.87 eV, so a small change in ε₁ would remove that crossing. At energies just above the plasmon it stays under 0.04, and it turns negative again at 9.03 eV. Its widest positive stretch after that is from 11.41 eV to 23.43 eV.", "The remaining notes are on the crystal's structure and ground state.", "One compound that might be among its lowest competing phases, Ce₆Au₁₁Cd₇ (from our own calculations, space group Cm, with 24 atoms in its primitive cell), went uncalculated, so the energy above the hull may be too low.", "Learned potentials relaxed some other structures of this formula and put them higher, and DFT didn't calculate them, so one may still be lower.", "The magnetic order is undecided, since the lowest states are too close to rank with confidence."]}, "run_times": {"this_property": ["r²SCAN single point with independent-particle optics (9 atoms, 576 k-points, 102 empty bands, k·p interpolation between the k-points, spin-polarised): 92 s on 16 vCPUs (Intel Xeon)."]}}